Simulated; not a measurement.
{"formula": "Co5NiAl6", "space_group": "Cmmm", "property": "Bader charges", "method": {"name": "r²SCAN, with Bader's analysis of the density", "program": "our DFT code", "known_error": "In our tests on over 100 crystals, our DFT code's and VASP's mean charges of an element differed by 0.01 e in the median, and by about 0.3 e at most, in perchlorates, where our DFT code's match a calculation with all the electrons."}, "notes": ["Sites are numbered by element in the order of the structure's list, and are given only where an element's atoms differ by 0.05 e or more.", "A Bader charge is not an oxidation state: in a salt it's usually smaller, and in an alloy it also counts how the atoms share the space.", "Our own script averages the atoms' charges, and gives any maximum of the density on a bond between two like atoms of a non-metal or metalloid to those atoms.", "Electrons between the atoms, as in an electride, count as an atom's unless the density has a maximum there.", "The remaining notes are on the crystal's structure and ground state.", "r²SCAN puts the magnetic metals Cr, Fe and Co too low in energy beside many of their compounds, so one that has been made can seem unstable, most of all where that element is among its competing phases.", "r²SCAN can give a metal moments that are too large, or that the real one lacks, and can choose the wrong order."], "structure": {"cell": {"a": 4.046, "b": 12.139, "c": 5.62}, "sites": [["Co", "2a", 0, 0, 0], ["Co", "4i", 0, 0.3339, 0], ["Co", "4j", 0, 0.3351, 0.5], ["Ni", "2d", 0, 0, 0.5], ["Al", "4l", 0, 0.5, 0.2459], ["Al", "8n", 0, 0.1681, 0.2477]], "relaxed_in": "r²SCAN", "starting_structure": "a calculated one from the Alexandria database"}, "values": {"mean_charges_e": {"Co": -2.02, "Ni": -1.83, "Al": 1.99}, "charges_of_unlike_sites_e": {"Co1": -1.93, "Co2": -2.15, "Co3": -1.94}, "mean_basin_volumes_Å3": {"Co": 17.9, "Ni": 17.4, "Al": 5.2}}, "ground_state": {"method": "r²SCAN", "program": "our DFT code", "energy_above_hull_meV_per_atom": 1, "magnetic_order": "ferrimagnetic"}, "run_times": {"this_property": ["Our DFT code, r²SCAN single point with Bader charges (12 atoms, 576 k-points, spin-polarised): 46 s on 16 vCPUs (AMD EPYC)."]}}